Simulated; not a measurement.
{"material": "amorphous Ti₀.₆Si₀.₄O₁.₄₅N₀.₃₆ on GaN", "family": "amorphous insulators on GaN and silicon carbide", "design": {"channel": "GaN", "host": "Ti", "guest": "Si", "share": 0.4, "nitrogen": 0.2}, "what": "one periodic stack of amorphous Ti₀.₆Si₀.₄O₁.₄₅N₀.₃₆ and GaN(0001), with two interfaces", "formula": "Ga120Ti24H18N136O65Si16", "method": "Quenched from the melt with the learned potential PET-MAD, and partly relaxed in r²SCAN with the channel's inner planes held. The barriers use this stack's line-up, HSE06 edges for the channel, and dielectric-dependent PBE0 edges for the vibrating glass. The channel is two mirrored halves, whose backs are capped with hydrogen and face each other across a gap.", "check_against_measurements": {"summary": "Barriers for holes were compared with 18 photoemission values from three groups, mostly of simple oxides on GaN. A change of insulator within one group's values was 0.63 eV off, against 1.03 eV for predicting no change, but among the metal oxides alone it was hardly better than predicting no change. Barriers for electrons failed the same check (1.6 eV off, no better than no change), and oxynitrides, the interface's own dipole and the other properties are unchecked.", "properties": {"barrier for holes": {"bar": "missed, with an error in a change of 0.63 eV, where 0.5 was allowed and predicting no change gives 1.03", "least_change_taken_as_resolved": "0.65 eV"}}, "failed": {"barrier for electrons": "an error in a change of 1.63 eV, against a bar of 0.50 and 1.60 for predicting no change"}}, "known_limit": "Against 12 measured cases on GaN and SiC, ten of this method's conduction edges were within about 0.8 eV, as often high as low. MgO's was about 3 eV too low, and that of an oxide of Al and Ti 1.5 eV too high. So a change in the barrier for electrons between insulators was no better than predicting none.", "caveats": ["By our own rule, a cell is partly crystallised if its cations' strongest Bragg peak is over half a perfect crystal's. Glassy ones have 0.15 to 0.4 of it, and some lie between.", "The hybrid's gaps of these glasses can miss those of real films by about 2 eV either way. Silica's is 9.9 eV against a measured 8.9 (Afanas'ev and Stesmans, 2000), and MgO's barriers on GaN are 2.3 eV for holes and 0.1 for electrons, against a measured 1.2 and 2.8 (Supardan and colleagues, 2019)."], "against_photoemission": "This very pair wasn't compared. In the check's TiO₂ on GaN, the insulator's conduction edge over the channel's valence edge is 0.53 eV above one group's measured value, and the barrier for holes is 0.34 eV above one group's measured value. Nitrogen moves the valence edge, and this design may miss by another amount.", "quench_ps": 13.8, "partly_crystallised": false, "strongest_bragg_peak_of_the_cations": 0.307, "barriers_ev": {"electrons": 0.817, "holes": 0.749}, "r2scan_gap_at_one_k_point_ev": 2.423, "largest_force_left_ev_angstrom": 0.279, "structure_from_learned_potential": {"lattice_angstrom": [[9.567, 5.524, 0.0], [-9.567, 5.524, 0.0], [0.0, 0.0, 45.341]], "sites_fractional": [["Ga", 0.0114, 0.5037, 0.6172], ["Ga", 0.1732, 0.8419, 0.6178], ["Ga", 0.001, 0.0061, 0.6208], ["Ga", 0.1648, 0.3341, 0.6185], ["Ga", 0.32, 0.6606, 0.6153], ["Ga", 0.3337, 0.172, 0.6175], ["Ga", 0.5019, 0.5045, 0.6185], ["Ga", 0.6639, 0.8346, 0.6204], ["Ga", 0.5043, 0.0016, 0.622], ["Ga", 0.663, 0.329, 0.6209], ["Ga", 0.8328, 0.6678, 0.6203], ["Ga", 0.8375, 0.1723, 0.6138], ["N", 0.1663, 0.677, 0.6017], ["N", 0.3418, 0.0086, 0.6049], ["N", 0.1659, 0.1675, 0.604], ["N", 0.3327, 0.5009, 0.6044], ["N", 0.4945, 0.83, 0.6057], ["N", 0.5023, 0.3384, 0.6046], ["N", 0.6708, 0.6707, 0.6052], ["N", 0.8318, 0.9986, 0.605], ["N", 0.6659, 0.1665, 0.6045], ["N", 0.8357, 0.5001, 0.6084], ["N", 0.999, 0.8354, 0.607], ["N", 0.0063, 0.3389, 0.6014], ["Ga", 0.1668, 0.6683, 0.5598], ["Ga", 0.3353, 0.0014, 0.5618], ["Ga", 0.1662, 0.1665, 0.5614], ["Ga", 0.333, 0.4994, 0.5611], ["Ga", 0.5001, 0.834, 0.562], ["Ga", 0.5002, 0.3337, 0.5616], ["Ga", 0.6672, 0.6675, 0.5618], ["Ga", 0.8333, 0.9988, 0.5617], ["Ga", 0.6651, 0.1663, 0.5616], ["Ga", 0.8333, 0.4996, 0.5626], ["Ga", 0.9997, 0.8338, 0.5624], ["Ga", 0.0017, 0.3344, 0.5598], ["N", 0.0, 0.5, 0.5474], ["N", 0.1667, 0.8333, 0.5474], ["N", 0.0, 0.0, 0.5474], ["N", 0.1667, 0.3333, 0.5474], ["N", 0.3333, 0.6667, 0.5474], ["N", 0.3333, 0.1667, 0.5474], ["N", 0.5, 0.5, 0.5474], ["N", 0.6667, 0.8333, 0.5474], ["N", 0.5, 0.0, 0.5474], ["N", 0.6667, 0.3333, 0.5474], ["N", 0.8333, 0.6667, 0.5474], ["N", 0.8333, 0.1667, 0.5474], ["Ga", 0.0, 0.5, 0.5043], ["Ga", 0.1667, 0.8333, 0.5043], ["Ga", 0.0, 0.0, 0.5043], ["Ga", 0.1667, 0.3333, 0.5043], ["Ga", 0.3333, 0.6667, 0.5043], ["Ga", 0.3333, 0.1667, 0.5043], ["Ga", 0.5, 0.5, 0.5043], ["Ga", 0.6667, 0.8333, 0.5043], ["Ga", 0.5, 0.0, 0.5043], ["Ga", 0.6667, 0.3333, 0.5043], ["Ga", 0.8333, 0.6667, 0.5043], ["Ga", 0.8333, 0.1667, 0.5043], ["N", 0.1667, 0.6667, 0.4901], ["N", 0.3333, 1.0, 0.4901], ["N", 0.1667, 0.1667, 0.4901], ["N", 0.3333, 0.5, 0.4901], ["N", 0.5, 0.8333, 0.4901], ["N", 0.5, 0.3333, 0.4901], ["N", 0.6667, 0.6667, 0.4901], ["N", 0.8333, 1.0, 0.4901], ["N", 0.6667, 0.1667, 0.4901], ["N", 0.8333, 0.5, 0.4901], ["N", 0.0, 0.8333, 0.4901], ["N", 1.0, 0.3333, 0.4901], ["Ga", 0.1667, 0.6667, 0.447], ["Ga", 0.3333, 1.0, 0.447], ["Ga", 0.1667, 0.1667, 0.447], ["Ga", 0.3333, 0.5, 0.447], ["Ga", 0.5, 0.8333, 0.447], ["Ga", 0.5, 0.3333, 0.447], ["Ga", 0.6667, 0.6667, 0.447], ["Ga", 0.8333, 1.0, 0.447], ["Ga", 0.6667, 0.1667, 0.447], ["Ga", 0.8333, 0.5, 0.447], ["Ga", 0.0, 0.8333, 0.447], ["Ga", 1.0, 0.3333, 0.447], ["N", 0.0, 0.5, 0.4329], ["N", 0.1667, 0.8333, 0.4329], ["N", 0.0, 0.0, 0.4329], ["N", 0.1667, 0.3333, 0.4329], ["N", 0.3333, 0.6667, 0.4329], ["N", 0.3333, 0.1667, 0.4329], ["N", 0.5, 0.5, 0.4329], ["N", 0.6667, 0.8333, 0.4329], ["N", 0.5, 0.0, 0.4329], ["N", 0.6667, 0.3333, 0.4329], ["N", 0.8333, 0.6667, 0.4329], ["N", 0.8333, 0.1667, 0.4329], ["Ga", 0.0, 0.5, 0.3897], ["Ga", 0.1667, 0.8333, 0.3897], ["Ga", 0.0, 0.0, 0.3897], ["Ga", 0.1667, 0.3333, 0.3897], ["Ga", 0.3333, 0.6667, 0.3897], ["Ga", 0.3333, 0.1667, 0.3897], ["Ga", 0.5, 0.5, 0.3897], ["Ga", 0.6667, 0.8333, 0.3897], ["Ga", 0.5, 0.0, 0.3897], ["Ga", 0.6667, 0.3333, 0.3897], ["Ga", 0.8333, 0.6667, 0.3897], ["Ga", 0.8333, 0.1667, 0.3897], ["N", 0.1667, 0.6667, 0.3756], ["N", 0.3333, 1.0, 0.3756], ["N", 0.1667, 0.1667, 0.3756], ["N", 0.3333, 0.5, 0.3756], ["N", 0.5, 0.8333, 0.3756], ["N", 0.5, 0.3333, 0.3756], ["N", 0.6667, 0.6667, 0.3756], ["N", 0.8333, 1.0, 0.3756], ["N", 0.6667, 0.1667, 0.3756], ["N", 0.8333, 0.5, 0.3756], ["N", 0.0, 0.8333, 0.3756], ["N", 1.0, 0.3333, 0.3756], ["H", 0.3333, 1.0, 0.3531], ["H", 0.1667, 0.1667, 0.3531], ["H", 0.3333, 0.5, 0.3531], ["H", 0.5, 0.8333, 0.3531], ["H", 0.6667, 0.6667, 0.3531], ["H", 0.6667, 0.1667, 0.3531], ["H", 0.8333, 0.5, 0.3531], ["H", 0.0, 0.8333, 0.3531], ["H", 1.0, 0.3333, 0.3531], ["Ga", 0.9984, 0.5032, 0.0], ["Ga", 0.1616, 0.8351, 0.0017], ["Ga", 0.9941, 0.0032, 0.0001], ["Ga", 0.1652, 0.3349, 0.0013], ["Ga", 0.3305, 0.6692, 0.9999], ["Ga", 0.3241, 0.1649, 0.0014], ["Ga", 0.4968, 0.5005, 0.0022], ["Ga", 0.6604, 0.8329, 0.9987], ["Ga", 0.4892, 0.9991, 0.9988], ["Ga", 0.6577, 0.3301, 0.0011], ["Ga", 0.8303, 0.6663, 0.9999], ["Ga", 0.8276, 0.1752, 0.9963], ["N", 0.1635, 0.6677, 0.0149], ["N", 0.3267, 0.0009, 0.0154], ["N", 0.1603, 0.1676, 0.0154], ["N", 0.3308, 0.5021, 0.015], ["N", 0.4957, 0.8361, 0.0136], ["N", 0.494, 0.3313, 0.0156], ["N", 0.6657, 0.6685, 0.0139], ["N", 0.8257, 0.0051, 0.0118], ["N", 0.659, 0.1638, 0.0133], ["N", 0.8281, 0.4961, 0.0137], ["N", 0.9931, 0.8362, 0.0145], ["N", 0.996, 0.335, 0.0131], ["Ga", 0.1667, 0.6667, 0.0575], ["Ga", 0.3331, 0.0003, 0.0577], ["Ga", 0.166, 0.1666, 0.0578], ["Ga", 0.3331, 0.5004, 0.0576], ["Ga", 0.4995, 0.834, 0.0567], ["Ga", 0.4993, 0.3328, 0.0579], ["Ga", 0.6673, 0.6675, 0.0571], ["Ga", 0.8319, 0.001, 0.056], ["Ga", 0.6658, 0.1656, 0.0566], ["Ga", 0.8329, 0.4994, 0.0571], ["Ga", 0.9993, 0.834, 0.0573], ["Ga", 0.9989, 0.3332, 0.0567], ["N", 0.0, 0.5, 0.0714], ["N", 0.1667, 0.8333, 0.0714], ["N", 0.0, 0.0, 0.0714], ["N", 0.1667, 0.3333, 0.0714], ["N", 0.3333, 0.6667, 0.0714], ["N", 0.3333, 0.1667, 0.0714], ["N", 0.5, 0.5, 0.0714], ["N", 0.6667, 0.8333, 0.0714], ["N", 0.5, 0.0, 0.0714], ["N", 0.6667, 0.3333, 0.0714], ["N", 0.8333, 0.6667, 0.0714], ["N", 0.8333, 0.1667, 0.0714], ["Ga", 0.0, 0.5, 0.1146], ["Ga", 0.1667, 0.8333, 0.1146], ["Ga", 0.0, 0.0, 0.1146], ["Ga", 0.1667, 0.3333, 0.1146], ["Ga", 0.3333, 0.6667, 0.1146], ["Ga", 0.3333, 0.1667, 0.1146], ["Ga", 0.5, 0.5, 0.1146], ["Ga", 0.6667, 0.8333, 0.1146], ["Ga", 0.5, 0.0, 0.1146], ["Ga", 0.6667, 0.3333, 0.1146], ["Ga", 0.8333, 0.6667, 0.1146], ["Ga", 0.8333, 0.1667, 0.1146], ["N", 0.1667, 0.6667, 0.1287], ["N", 0.3333, 1.0, 0.1287], ["N", 0.1667, 0.1667, 0.1287], ["N", 0.3333, 0.5, 0.1287], ["N", 0.5, 0.8333, 0.1287], ["N", 0.5, 0.3333, 0.1287], ["N", 0.6667, 0.6667, 0.1287], ["N", 0.8333, 1.0, 0.1287], ["N", 0.6667, 0.1667, 0.1287], ["N", 0.8333, 0.5, 0.1287], ["N", 0.0, 0.8333, 0.1287], ["N", 1.0, 0.3333, 0.1287], ["Ga", 0.1667, 0.6667, 0.1718], ["Ga", 0.3333, 1.0, 0.1718], ["Ga", 0.1667, 0.1667, 0.1718], ["Ga", 0.3333, 0.5, 0.1718], ["Ga", 0.5, 0.8333, 0.1718], ["Ga", 0.5, 0.3333, 0.1718], ["Ga", 0.6667, 0.6667, 0.1718], ["Ga", 0.8333, 1.0, 0.1718], ["Ga", 0.6667, 0.1667, 0.1718], ["Ga", 0.8333, 0.5, 0.1718], ["Ga", 0.0, 0.8333, 0.1718], ["Ga", 1.0, 0.3333, 0.1718], ["N", 0.0, 0.5, 0.186], ["N", 0.1667, 0.8333, 0.186], ["N", 0.0, 0.0, 0.186], ["N", 0.1667, 0.3333, 0.186], ["N", 0.3333, 0.6667, 0.186], ["N", 0.3333, 0.1667, 0.186], ["N", 0.5, 0.5, 0.186], ["N", 0.6667, 0.8333, 0.186], ["N", 0.5, 0.0, 0.186], ["N", 0.6667, 0.3333, 0.186], ["N", 0.8333, 0.6667, 0.186], ["N", 0.8333, 0.1667, 0.186], ["Ga", 0.0, 0.5, 0.2291], ["Ga", 0.1667, 0.8333, 0.2291], ["Ga", 0.0, 0.0, 0.2291], ["Ga", 0.1667, 0.3333, 0.2291], ["Ga", 0.3333, 0.6667, 0.2291], ["Ga", 0.3333, 0.1667, 0.2291], ["Ga", 0.5, 0.5, 0.2291], ["Ga", 0.6667, 0.8333, 0.2291], ["Ga", 0.5, 0.0, 0.2291], ["Ga", 0.6667, 0.3333, 0.2291], ["Ga", 0.8333, 0.6667, 0.2291], ["Ga", 0.8333, 0.1667, 0.2291], ["N", 0.1667, 0.6667, 0.2432], ["N", 0.3333, 1.0, 0.2432], ["N", 0.1667, 0.1667, 0.2432], ["N", 0.3333, 0.5, 0.2432], ["N", 0.5, 0.8333, 0.2432], ["N", 0.5, 0.3333, 0.2432], ["N", 0.6667, 0.6667, 0.2432], ["N", 0.8333, 1.0, 0.2432], ["N", 0.6667, 0.1667, 0.2432], ["N", 0.8333, 0.5, 0.2432], ["N", 0.0, 0.8333, 0.2432], ["N", 1.0, 0.3333, 0.2432], ["H", 0.3333, 1.0, 0.2657], ["H", 0.1667, 0.1667, 0.2657], ["H", 0.3333, 0.5, 0.2657], ["H", 0.5, 0.8333, 0.2657], ["H", 0.6667, 0.6667, 0.2657], ["H", 0.6667, 0.1667, 0.2657], ["H", 0.8333, 0.5, 0.2657], ["H", 0.0, 0.8333, 0.2657], ["H", 1.0, 0.3333, 0.2657], ["N", 0.5167, 0.9856, 0.6641], ["Ti", 0.1519, 0.1448, 0.7582], ["O", 0.1435, 0.7529, 0.8592], ["O", 0.6058, 0.3056, 0.9593], ["O", 0.6914, 0.9594, 0.7684], ["O", 0.3672, 0.5053, 0.9155], ["O", 0.9639, 0.5249, 0.8285], ["O", 0.0155, 0.8305, 0.6996], ["O", 0.1308, 0.1242, 0.7149], ["O", 0.895, 0.225, 0.6516], ["O", 0.7906, 0.0641, 0.6951], ["N", 0.3175, 0.1763, 0.9586], ["O", 0.9687, 0.7651, 0.8201], ["Si", 0.471, 0.325, 0.9492], ["O", 0.9617, 0.9867, 0.7571], ["Ti", 0.199, 0.4014, 0.8799], ["O", 0.0242, 0.0368, 0.6612], ["O", 0.5322, 0.8742, 0.7117], ["Ti", 0.5206, 0.8358, 0.7519], ["O", 0.2246, 0.681, 0.6968], ["O", 0.1263, 0.2605, 0.9053], ["Ti", 0.1811, 0.501, 0.9407], ["O", 0.8615, 0.6496, 0.9608], ["O", 0.7751, 0.4295, 0.9094], ["Ti", 0.3482, 0.3864, 0.6797], ["Ti", 0.8624, 0.0073, 0.7842], ["Si", 0.9037, 0.6685, 0.6943], ["O", 0.9943, 0.6914, 0.9113], ["O", 0.2066, 0.8643, 0.6575], ["N", 0.3819, 0.4152, 0.8653], ["O", 0.148, 0.0239, 0.7966], ["Si", 0.1233, 0.3087, 0.8143], ["Si", 0.6071, 0.9677, 0.8918], ["O", 0.4529, 0.7997, 0.8005], ["Si", 0.8219, 0.4134, 0.8094], ["O", 0.2692, 0.8773, 0.9049], ["O", 0.475, 0.2882, 0.8216], ["Ti", 0.9718, 0.2016, 0.6819], ["O", 0.8273, 0.6064, 0.7258], ["Si", 0.6353, 0.946, 0.6828], ["N", 0.1728, 0.7261, 0.7979], ["Ti", 0.7942, 0.6046, 0.8928], ["O", 0.6436, 0.6762, 0.7117], ["Si", 0.4167, 0.3917, 0.8303], ["O", 0.5162, 0.5397, 0.8142], ["O", 0.1769, 0.4653, 0.8028], ["Ti", 0.502, 0.7762, 0.8377], ["Ti", 0.2926, 0.9755, 0.9402], ["N", 0.1481, 0.8282, 0.9602], ["Ti", 0.3326, 0.8719, 0.6858], ["O", 0.9047, 0.4121, 0.7793], ["Ti", 0.8131, 0.8983, 0.8635], ["O", 0.7605, 0.9782, 0.8925], ["O", 0.3274, 0.4997, 0.7049], ["Ti", 0.3176, 0.1082, 0.8243], ["O", 0.0786, 0.3076, 0.8482], ["O", 0.1824, 0.319, 0.6591], ["O", 0.6244, 0.6, 0.9036], ["O", 0.7481, 0.5648, 0.8555], ["Si", 0.4095, 0.3197, 0.7445], ["O", 0.8152, 0.2399, 0.958], ["O", 0.4479, 0.0016, 0.9593], ["O", 0.0325, 0.3816, 0.6973], ["Ti", 0.2815, 0.7249, 0.8866], ["Si", 0.3041, 0.5097, 0.7402], ["O", 0.4712, 0.3309, 0.9133], ["Si", 0.0671, 0.6938, 0.8278], ["N", 0.4008, 0.0123, 0.8088], ["O", 0.1608, 0.337, 0.96], ["O", 0.6147, 0.2852, 0.6599], ["N", 0.2762, 0.3518, 0.7522], ["O", 0.0237, 0.1994, 0.7885], ["Ti", 0.4913, 0.6961, 0.9344], ["N", 0.5061, 0.524, 0.6601], ["O", 0.1574, 0.0237, 0.9139], ["Ti", 0.1443, 0.0073, 0.6881], ["O", 0.2603, 0.2882, 0.8155], ["Si", 0.0083, 0.6784, 0.9469], ["O", 0.1453, 0.995, 0.85], ["N", 0.6531, 0.8221, 0.6623], ["N", 0.4768, 0.8095, 0.9048], ["O", 0.6293, 0.1151, 0.9056], ["Ti", 0.7156, 0.2694, 0.9302], ["Si", 0.6418, 0.673, 0.6758], ["Ti", 0.1447, 0.1618, 0.9381], ["O", 0.6314, 0.8001, 0.959], ["O", 0.6566, 0.7519, 0.8457], ["O", 0.0329, 0.5432, 0.9574], ["Si", 0.4698, 0.4634, 0.8974], ["O", 0.3315, 0.1624, 0.7578], ["Si", 0.3409, 0.8559, 0.7917], ["O", 0.74, 0.7245, 0.7802], ["Ti", 0.6897, 0.6182, 0.7459], ["O", 0.1359, 0.5363, 0.6486], ["N", 0.1673, 0.5438, 0.9004], ["Ti", 0.0933, 0.5365, 0.7811], ["Ti", 0.4645, 0.1834, 0.6835], ["O", 0.7923, 0.6644, 0.6667], ["O", 0.3789, 0.874, 0.7565], ["O", 0.0057, 0.0459, 0.9602], ["Ti", 0.5524, 0.1102, 0.838], ["O", 0.3343, 0.659, 0.8534], ["N", 0.325, 0.0193, 0.7027], ["Ti", 0.7085, 0.627, 0.8171], ["O", 0.561, 0.4409, 0.7554], ["O", 0.4971, 0.4723, 0.9622], ["Si", 0.0937, 0.5401, 0.6835], ["O", 0.7264, 0.2645, 0.8246], ["O", 0.449, 0.6442, 0.7525], ["Si", 0.0324, 0.936, 0.8222], ["O", 0.1759, 0.5383, 0.7471], ["N", 0.3292, 0.6483, 0.9584], ["O", 0.741, 0.4975, 0.8008], ["N", 0.569, 0.9576, 0.8538], ["N", 0.9053, 0.8167, 0.8807], ["O", 0.4402, 0.3146, 0.7083], ["N", 0.8973, 0.9655, 0.8243], ["Ti", 0.0972, 0.8783, 0.8872], ["O", 0.9614, 0.5711, 0.6812], ["O", 0.4222, 0.1136, 0.8596], ["O", 0.3271, 0.1833, 0.6596]]}, "structure_after_r2scan": {"lattice_angstrom": [[9.567, 5.524, 0.0], [-9.567, 5.524, 0.0], [0.0, 0.0, 45.341]], "sites_fractional": [["Ga", 0.0108, 0.4989, 0.6168], ["Ga", 0.1823, 0.8344, 0.6181], ["Ga", 0.0043, 0.0083, 0.6213], ["Ga", 0.1704, 0.3409, 0.6196], ["Ga", 0.3178, 0.6701, 0.6193], ["Ga", 0.3339, 0.1703, 0.617], ["Ga", 0.5028, 0.5053, 0.618], ["Ga", 0.6665, 0.8322, 0.6196], ["Ga", 0.5072, 0.9971, 0.6232], ["Ga", 0.6636, 0.3283, 0.6192], ["Ga", 0.8359, 0.6664, 0.6197], ["Ga", 0.8375, 0.1692, 0.6139], ["N", 0.1606, 0.6681, 0.6005], ["N", 0.3436, 0.0072, 0.6054], ["N", 0.1676, 0.1697, 0.6043], ["N", 0.3358, 0.5082, 0.6053], ["N", 0.499, 0.8307, 0.6057], ["N", 0.5013, 0.3372, 0.6041], ["N", 0.674, 0.6696, 0.6045], ["N", 0.8349, 0.9971, 0.6048], ["N", 0.6671, 0.1646, 0.6043], ["N", 0.8365, 0.4982, 0.6074], ["N", 0.0074, 0.8366, 0.6088], ["N", 0.0057, 0.3341, 0.6017], ["Ga", 0.1667, 0.6669, 0.5595], ["Ga", 0.336, 0.0013, 0.5621], ["Ga", 0.1663, 0.1673, 0.5617], ["Ga", 0.333, 0.5012, 0.5622], ["Ga", 0.4995, 0.8333, 0.5625], ["Ga", 0.4999, 0.3338, 0.5614], ["Ga", 0.6674, 0.6673, 0.5616], ["Ga", 0.8337, 0.9987, 0.5617], ["Ga", 0.6651, 0.1655, 0.5616], ["Ga", 0.8338, 0.4995, 0.5624], ["Ga", 0.0017, 0.8344, 0.563], ["Ga", 0.0019, 0.334, 0.5601], ["N", 0.0, 0.5, 0.5474], ["N", 0.1667, 0.8333, 0.5474], ["N", 0.0, 0.0, 0.5474], ["N", 0.1667, 0.3333, 0.5474], ["N", 0.3333, 0.6667, 0.5474], ["N", 0.3333, 0.1667, 0.5474], ["N", 0.5, 0.5, 0.5474], ["N", 0.6667, 0.8333, 0.5474], ["N", 0.5, 0.0, 0.5474], ["N", 0.6667, 0.3333, 0.5474], ["N", 0.8333, 0.6667, 0.5474], ["N", 0.8333, 0.1667, 0.5474], ["Ga", 0.0, 0.5, 0.5043], ["Ga", 0.1667, 0.8333, 0.5043], ["Ga", 0.0, 0.0, 0.5043], ["Ga", 0.1667, 0.3333, 0.5043], ["Ga", 0.3333, 0.6667, 0.5043], ["Ga", 0.3333, 0.1667, 0.5043], ["Ga", 0.5, 0.5, 0.5043], ["Ga", 0.6667, 0.8333, 0.5043], ["Ga", 0.5, 0.0, 0.5043], ["Ga", 0.6667, 0.3333, 0.5043], ["Ga", 0.8333, 0.6667, 0.5043], ["Ga", 0.8333, 0.1667, 0.5043], ["N", 0.1667, 0.6667, 0.4901], ["N", 0.3333, 1.0, 0.4901], ["N", 0.1667, 0.1667, 0.4901], ["N", 0.3333, 0.5, 0.4901], ["N", 0.5, 0.8333, 0.4901], ["N", 0.5, 0.3333, 0.4901], ["N", 0.6667, 0.6667, 0.4901], ["N", 0.8333, 1.0, 0.4901], ["N", 0.6667, 0.1667, 0.4901], ["N", 0.8333, 0.5, 0.4901], ["N", 0.0, 0.8333, 0.4901], ["N", 1.0, 0.3333, 0.4901], ["Ga", 0.1667, 0.6667, 0.447], ["Ga", 0.3333, 1.0, 0.447], ["Ga", 0.1667, 0.1667, 0.447], ["Ga", 0.3333, 0.5, 0.447], ["Ga", 0.5, 0.8333, 0.447], ["Ga", 0.5, 0.3333, 0.447], ["Ga", 0.6667, 0.6667, 0.447], ["Ga", 0.8333, 1.0, 0.447], ["Ga", 0.6667, 0.1667, 0.447], ["Ga", 0.8333, 0.5, 0.447], ["Ga", 0.0, 0.8333, 0.447], ["Ga", 1.0, 0.3333, 0.447], ["N", 0.0, 0.5, 0.4329], ["N", 0.1667, 0.8333, 0.4329], ["N", 0.0, 0.0, 0.4329], ["N", 0.1667, 0.3333, 0.4329], ["N", 0.3333, 0.6667, 0.4329], ["N", 0.3333, 0.1667, 0.4329], ["N", 0.5, 0.5, 0.4329], ["N", 0.6667, 0.8333, 0.4329], ["N", 0.5, 0.0, 0.4329], ["N", 0.6667, 0.3333, 0.4329], ["N", 0.8333, 0.6667, 0.4329], ["N", 0.8333, 0.1667, 0.4329], ["Ga", 0.0, 0.5, 0.3897], ["Ga", 0.1667, 0.8333, 0.3897], ["Ga", 0.0, 0.0, 0.3897], ["Ga", 0.1667, 0.3333, 0.3897], ["Ga", 0.3333, 0.6667, 0.3897], ["Ga", 0.3333, 0.1667, 0.3897], ["Ga", 0.5, 0.5, 0.3897], ["Ga", 0.6667, 0.8333, 0.3897], ["Ga", 0.5, 0.0, 0.3897], ["Ga", 0.6667, 0.3333, 0.3897], ["Ga", 0.8333, 0.6667, 0.3897], ["Ga", 0.8333, 0.1667, 0.3897], ["N", 0.1667, 0.6667, 0.3756], ["N", 0.3333, 1.0, 0.3756], ["N", 0.1667, 0.1667, 0.3756], ["N", 0.3333, 0.5, 0.3756], ["N", 0.5, 0.8333, 0.3756], ["N", 0.5, 0.3333, 0.3756], ["N", 0.6667, 0.6667, 0.3756], ["N", 0.8333, 1.0, 0.3756], ["N", 0.6667, 0.1667, 0.3756], ["N", 0.8333, 0.5, 0.3756], ["N", 0.0, 0.8333, 0.3756], ["N", 1.0, 0.3333, 0.3756], ["H", 0.3333, 1.0, 0.3531], ["H", 0.1667, 0.1667, 0.3531], ["H", 0.3333, 0.5, 0.3531], ["H", 0.5, 0.8333, 0.3531], ["H", 0.6667, 0.6667, 0.3531], ["H", 0.6667, 0.1667, 0.3531], ["H", 0.8333, 0.5, 0.3531], ["H", 0.0, 0.8333, 0.3531], ["H", 1.0, 0.3333, 0.3531], ["Ga", 0.9996, 0.5011, 0.001], ["Ga", 0.1645, 0.8335, 0.002], ["Ga", 0.9971, 0.0011, 0.9998], ["Ga", 0.1673, 0.3322, 0.001], ["Ga", 0.3314, 0.6649, 0.9999], ["Ga", 0.3271, 0.1631, 0.0014], ["Ga", 0.4995, 0.4972, 0.0018], ["Ga", 0.6619, 0.8294, 0.9988], ["Ga", 0.4931, 0.9978, 0.9989], ["Ga", 0.6614, 0.328, 0.0014], ["Ga", 0.8331, 0.6653, 0.9997], ["Ga", 0.8309, 0.1722, 0.9969], ["N", 0.1656, 0.6656, 0.0151], ["N", 0.3302, 0.9994, 0.0154], ["N", 0.1629, 0.1656, 0.0152], ["N", 0.3335, 0.499, 0.0149], ["N", 0.4972, 0.8332, 0.0135], ["N", 0.497, 0.3288, 0.0157], ["N", 0.6677, 0.6657, 0.014], ["N", 0.8282, 0.0021, 0.0117], ["N", 0.6628, 0.1623, 0.0135], ["N", 0.83, 0.4951, 0.0139], ["N", 0.9959, 0.8347, 0.0146], ["N", 0.9987, 0.3335, 0.0134], ["Ga", 0.1671, 0.6666, 0.0576], ["Ga", 0.3335, 0.0002, 0.0577], ["Ga", 0.1663, 0.1665, 0.0577], ["Ga", 0.3333, 0.5, 0.0575], ["Ga", 0.4996, 0.8336, 0.0566], ["Ga", 0.4995, 0.3325, 0.058], ["Ga", 0.6674, 0.667, 0.057], ["Ga", 0.8324, 0.0006, 0.056], ["Ga", 0.6662, 0.1655, 0.0567], ["Ga", 0.8329, 0.4995, 0.0572], ["Ga", 0.9993, 0.8339, 0.0573], ["Ga", 0.9994, 0.333, 0.0568], ["N", 0.0, 0.5, 0.0714], ["N", 0.1667, 0.8333, 0.0714], ["N", 0.0, 0.0, 0.0714], ["N", 0.1667, 0.3333, 0.0714], ["N", 0.3333, 0.6667, 0.0714], ["N", 0.3333, 0.1667, 0.0714], ["N", 0.5, 0.5, 0.0714], ["N", 0.6667, 0.8333, 0.0714], ["N", 0.5, 0.0, 0.0714], ["N", 0.6667, 0.3333, 0.0714], ["N", 0.8333, 0.6667, 0.0714], ["N", 0.8333, 0.1667, 0.0714], ["Ga", 0.0, 0.5, 0.1146], ["Ga", 0.1667, 0.8333, 0.1146], ["Ga", 0.0, 0.0, 0.1146], ["Ga", 0.1667, 0.3333, 0.1146], ["Ga", 0.3333, 0.6667, 0.1146], ["Ga", 0.3333, 0.1667, 0.1146], ["Ga", 0.5, 0.5, 0.1146], ["Ga", 0.6667, 0.8333, 0.1146], ["Ga", 0.5, 0.0, 0.1146], ["Ga", 0.6667, 0.3333, 0.1146], ["Ga", 0.8333, 0.6667, 0.1146], ["Ga", 0.8333, 0.1667, 0.1146], ["N", 0.1667, 0.6667, 0.1287], ["N", 0.3333, 1.0, 0.1287], ["N", 0.1667, 0.1667, 0.1287], ["N", 0.3333, 0.5, 0.1287], ["N", 0.5, 0.8333, 0.1287], ["N", 0.5, 0.3333, 0.1287], ["N", 0.6667, 0.6667, 0.1287], ["N", 0.8333, 1.0, 0.1287], ["N", 0.6667, 0.1667, 0.1287], ["N", 0.8333, 0.5, 0.1287], ["N", 0.0, 0.8333, 0.1287], ["N", 1.0, 0.3333, 0.1287], ["Ga", 0.1667, 0.6667, 0.1718], ["Ga", 0.3333, 1.0, 0.1718], ["Ga", 0.1667, 0.1667, 0.1718], ["Ga", 0.3333, 0.5, 0.1718], ["Ga", 0.5, 0.8333, 0.1718], ["Ga", 0.5, 0.3333, 0.1718], ["Ga", 0.6667, 0.6667, 0.1718], ["Ga", 0.8333, 1.0, 0.1718], ["Ga", 0.6667, 0.1667, 0.1718], ["Ga", 0.8333, 0.5, 0.1718], ["Ga", 0.0, 0.8333, 0.1718], ["Ga", 1.0, 0.3333, 0.1718], ["N", 0.0, 0.5, 0.186], ["N", 0.1667, 0.8333, 0.186], ["N", 0.0, 0.0, 0.186], ["N", 0.1667, 0.3333, 0.186], ["N", 0.3333, 0.6667, 0.186], ["N", 0.3333, 0.1667, 0.186], ["N", 0.5, 0.5, 0.186], ["N", 0.6667, 0.8333, 0.186], ["N", 0.5, 0.0, 0.186], ["N", 0.6667, 0.3333, 0.186], ["N", 0.8333, 0.6667, 0.186], ["N", 0.8333, 0.1667, 0.186], ["Ga", 0.0, 0.5, 0.2291], ["Ga", 0.1667, 0.8333, 0.2291], ["Ga", 0.0, 0.0, 0.2291], ["Ga", 0.1667, 0.3333, 0.2291], ["Ga", 0.3333, 0.6667, 0.2291], ["Ga", 0.3333, 0.1667, 0.2291], ["Ga", 0.5, 0.5, 0.2291], ["Ga", 0.6667, 0.8333, 0.2291], ["Ga", 0.5, 0.0, 0.2291], ["Ga", 0.6667, 0.3333, 0.2291], ["Ga", 0.8333, 0.6667, 0.2291], ["Ga", 0.8333, 0.1667, 0.2291], ["N", 0.1667, 0.6667, 0.2432], ["N", 0.3333, 1.0, 0.2432], ["N", 0.1667, 0.1667, 0.2432], ["N", 0.3333, 0.5, 0.2432], ["N", 0.5, 0.8333, 0.2432], ["N", 0.5, 0.3333, 0.2432], ["N", 0.6667, 0.6667, 0.2432], ["N", 0.8333, 1.0, 0.2432], ["N", 0.6667, 0.1667, 0.2432], ["N", 0.8333, 0.5, 0.2432], ["N", 0.0, 0.8333, 0.2432], ["N", 1.0, 0.3333, 0.2432], ["H", 0.3333, 1.0, 0.2657], ["H", 0.1667, 0.1667, 0.2657], ["H", 0.3333, 0.5, 0.2657], ["H", 0.5, 0.8333, 0.2657], ["H", 0.6667, 0.6667, 0.2657], ["H", 0.6667, 0.1667, 0.2657], ["H", 0.8333, 0.5, 0.2657], ["H", 0.0, 0.8333, 0.2657], ["H", 1.0, 0.3333, 0.2657], ["N", 0.5461, 0.004, 0.666], ["Ti", 0.1822, 0.1306, 0.7603], ["O", 0.1609, 0.7397, 0.8592], ["O", 0.6177, 0.3018, 0.9598], ["O", 0.7133, 0.9432, 0.7675], ["O", 0.4093, 0.5143, 0.912], ["O", 0.9928, 0.5097, 0.8281], ["O", 0.0412, 0.8211, 0.6861], ["O", 0.1503, 0.1074, 0.7172], ["O", 0.8928, 0.209, 0.6522], ["O", 0.8031, 0.0526, 0.6977], ["N", 0.3265, 0.1719, 0.9587], ["O", 0.9908, 0.7489, 0.8187], ["Si", 0.4822, 0.319, 0.9493], ["O", 0.9854, 0.9779, 0.7593], ["Ti", 0.238, 0.4054, 0.8802], ["O", 0.0269, 0.0442, 0.662], ["O", 0.5377, 0.8588, 0.7102], ["Ti", 0.5443, 0.8204, 0.7514], ["O", 0.2219, 0.659, 0.6978], ["O", 0.1612, 0.2641, 0.9054], ["Ti", 0.1673, 0.4887, 0.9418], ["O", 0.8692, 0.6529, 0.9608], ["O", 0.7994, 0.4127, 0.909], ["Ti", 0.3651, 0.3737, 0.679], ["Ti", 0.8891, 0.0096, 0.7847], ["Si", 0.9192, 0.6614, 0.6888], ["O", 0.01, 0.6833, 0.9117], ["O", 0.2899, 0.8044, 0.6479], ["N", 0.4171, 0.4086, 0.8642], ["O", 0.1735, 0.0066, 0.7965], ["Si", 0.1643, 0.3022, 0.8151], ["Si", 0.6271, 0.9542, 0.8916], ["O", 0.477, 0.7841, 0.8001], ["Si", 0.8528, 0.3892, 0.8095], ["O", 0.2789, 0.8656, 0.9057], ["O", 0.5066, 0.2644, 0.824], ["Ti", 0.9757, 0.186, 0.6814], ["O", 0.8593, 0.6168, 0.7218], ["Si", 0.651, 0.9443, 0.6829], ["N", 0.1999, 0.7109, 0.7984], ["Ti", 0.824, 0.5858, 0.8896], ["O", 0.6611, 0.6733, 0.7103], ["Si", 0.4515, 0.3733, 0.8303], ["O", 0.5487, 0.5113, 0.8113], ["O", 0.2253, 0.4595, 0.8031], ["Ti", 0.5212, 0.7591, 0.8376], ["Ti", 0.3012, 0.9683, 0.9399], ["N", 0.1561, 0.8256, 0.9606], ["Ti", 0.3556, 0.8448, 0.6868], ["O", 0.9405, 0.3786, 0.7813], ["Ti", 0.8249, 0.8757, 0.8622], ["O", 0.774, 0.9521, 0.8928], ["O", 0.3485, 0.4811, 0.7062], ["Ti", 0.339, 0.0893, 0.8254], ["O", 0.1198, 0.3068, 0.8487], ["O", 0.2022, 0.3164, 0.6592], ["O", 0.6647, 0.5808, 0.9015], ["O", 0.7761, 0.5435, 0.8521], ["Si", 0.4364, 0.301, 0.7429], ["O", 0.824, 0.23, 0.9579], ["O", 0.4584, 0.0005, 0.9591], ["O", 0.0404, 0.3677, 0.697], ["Ti", 0.2976, 0.7151, 0.887], ["Si", 0.3313, 0.4924, 0.7415], ["O", 0.4888, 0.3209, 0.9136], ["Si", 0.0903, 0.6796, 0.8273], ["N", 0.4279, 0.9986, 0.8087], ["O", 0.1614, 0.3294, 0.9599], ["O", 0.6131, 0.2837, 0.6577], ["N", 0.3074, 0.3356, 0.7534], ["O", 0.0602, 0.1933, 0.7899], ["Ti", 0.4874, 0.6873, 0.9357], ["N", 0.5171, 0.5182, 0.6597], ["O", 0.1683, 0.0143, 0.9136], ["Ti", 0.1593, 0.0119, 0.6868], ["O", 0.2931, 0.2675, 0.8161], ["Si", 0.0143, 0.6774, 0.9474], ["O", 0.1614, 0.9803, 0.8495], ["N", 0.662, 0.8187, 0.6615], ["N", 0.4875, 0.805, 0.9055], ["O", 0.6516, 0.1036, 0.9044], ["Ti", 0.7236, 0.2552, 0.93], ["Si", 0.6512, 0.6686, 0.6747], ["Ti", 0.1569, 0.1536, 0.9378], ["O", 0.6308, 0.788, 0.9594], ["O", 0.6708, 0.7295, 0.8443], ["O", 0.0316, 0.5383, 0.9585], ["Si", 0.5045, 0.4581, 0.8961], ["O", 0.3594, 0.1443, 0.757], ["Si", 0.3662, 0.8417, 0.7914], ["O", 0.7662, 0.6988, 0.7777], ["Ti", 0.7125, 0.6067, 0.7429], ["O", 0.1396, 0.5169, 0.6474], ["N", 0.1854, 0.5339, 0.9017], ["Ti", 0.1255, 0.5187, 0.7827], ["Ti", 0.4771, 0.156, 0.6805], ["O", 0.7982, 0.656, 0.664], ["O", 0.4029, 0.8595, 0.7563], ["O", 0.0152, 0.039, 0.9598], ["Ti", 0.5735, 0.0939, 0.8383], ["O", 0.3551, 0.6445, 0.8554], ["N", 0.3186, 0.9823, 0.6964], ["Ti", 0.7394, 0.5999, 0.8138], ["O", 0.5923, 0.4235, 0.751], ["O", 0.5026, 0.4643, 0.9622], ["Si", 0.0973, 0.5217, 0.6822], ["O", 0.7549, 0.2443, 0.826], ["O", 0.4783, 0.6294, 0.7527], ["Si", 0.051, 0.9195, 0.8211], ["O", 0.2044, 0.5225, 0.7482], ["N", 0.3239, 0.6347, 0.9585], ["O", 0.774, 0.4711, 0.7977], ["N", 0.5925, 0.9411, 0.8534], ["N", 0.9243, 0.7996, 0.8778], ["O", 0.4513, 0.2858, 0.7066], ["N", 0.9162, 0.9498, 0.8231], ["Ti", 0.1153, 0.8696, 0.8865], ["O", 0.9647, 0.5525, 0.6763], ["O", 0.4338, 0.0825, 0.8603], ["O", 0.327, 0.161, 0.6593]]}, "definitions": "The barrier for holes is the channel's valence edge less the insulator's, and that for electrons is the insulator's conduction edge less the channel's. By our own rule, the glass's valence edge passes over one filled level for every 20 anions, which in oxides usually puts it 0.2 to 0.7 eV under the highest, and with nitrogen can put it further. Its conduction edge passes over up to as many empty levels that are spread over fewer than ten atoms.", "run_times": ["r²SCAN and HSE06 on the channel's crystal (4 atoms): 11 s on 16 vCPUs (Intel Xeon).", "melt, quench and vibrations of the glass with PET-MAD, 6 runs (113 atoms): 1,363 to 2,914 s each on 4 vCPUs (AMD EPYC, Intel Xeon).", "r²SCAN relaxation of the glass in the DFT code, 6 runs (113 atoms): 298 to 844 s each on 16 vCPUs (Intel Xeon).", "levels of the glass in the DFT code, once with HSE06 and twice with dielectric-dependent PBE0, 6 runs (113 atoms): 553 to 2,884 s each on 16 vCPUs (AMD EPYC, Intel Xeon).", "melt and quench of the insulator on the channel with PET-MAD, 10 runs (289 atoms): 1,116 to 4,372 s each on 16 vCPUs (AMD EPYC).", "r²SCAN relaxation of the stack in the DFT code, 10 runs (379 atoms): 285 to 872 s each on 16 vCPUs (AMD EPYC, Intel Xeon)."]}